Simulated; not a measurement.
{"formula": "Bi2Fe4O9", "space_group": "Pbam", "property": "relaxed structure and ground state", "method": {"name": "r²SCANh", "program": "dft", "in_general": "The crystal is relaxed with density functional theory in a plane-wave PAW code, using r²SCANh, a hybrid of r²SCAN with a tenth of exact exchange, with spin. DFT starts from a learned potential's guess (PET-MAD or PET-OMat) where that lies near the starting structure, and from the starting structure too where the guess goes far. A few collinear magnetic orders are tried wherever a moment survives, and the relaxation keeps the starting symmetry unless such an order lowers it. All this is at 0 K, for perfectly ordered crystals, without zero-point energy, spin–orbit coupling, a Hubbard U or long-range dispersion forces. Here r²SCAN relaxes each crystal first and searches its magnetic orders. r²SCANh then relaxes it again on a coarser k-mesh, and its energy is corrected to the usual mesh by the change that r²SCAN shows between the two. That leaves an error of about 2 meV per atom in an insulator, and up to 20 in a metal. Where both functionals give a crystal no moments and a gap of over 0.15 eV, and r²SCAN shows that the coarser mesh displaces its structure, that is corrected in the same way.", "caveats": ["Spin–orbit coupling, which is left out, may narrow this gap. In our tests on 266 insulators with bismuth, pooled over methods from PBE and r²SCAN to hybrids and G₀W₀, it took 0.45 eV off the gap in the median, and up to 1.7."]}, "values": {"volume_Å3_per_atom": 13.5, "density_g_per_cm3": 6.44, "formation_energy_eV_per_atom": -1.641, "band_gap_eV": 3.02, "least_direct_gap_eV": 3.02, "magnetic_order": "antiferromagnetic", "net_spin_moment_μB_per_formula_unit": 0.0, "largest_atomic_spin_moment_μB": 3.94}, "structure": {"cell": {"a": 8.021, "b": 8.42, "c": 5.997}, "sites": [["Bi", "4g", 0.1806, 0.3248, 0], ["Fe", "4e", 0, 0, 0.2597], ["Fe", "4h", 0.1477, 0.6628, 0.5], ["O", "2d", 0, 0.5, 0.5], ["O", "4g", 0.1497, 0.0694, 0], ["O", "4h", 0.135, 0.0918, 0.5], ["O", "8i", 0.1301, 0.7937, 0.2422]], "relaxed_in": "r²SCANh", "starting_structure": "a measured one from the Crystallography Open Database", "before_relaxation": {"space_group": "Pbam", "cell": {"a": 7.905, "b": 8.428, "c": 6.005}, "sites": [["Bi", "4g", 0.1761, 0.3285, 0], ["Fe", "4e", 0, 0, 0.257], ["Fe", "4h", 0.149, 0.666, 0.5], ["O", "2d", 0, 0.5, 0.5], ["O", "4g", 0.143, 0.085, 0], ["O", "4h", 0.137, 0.082, 0.5], ["O", "8i", 0.127, 0.802, 0.243]]}}, "measured": ["Measured at an unlisted temperature: a = 7.905 Å, b = 8.428 Å and c = 6.005 Å (Niizeki and Wachi, Zeitschrift für Kristallographie 127, 173, 1968; COD 9008148). The relaxed volume is 1.2% larger. In the measured cell, the relaxed fractional coordinates put every atom within 0.15 Å of its measured place."], "notes_on_the_results": {"notes": ["Relaxed Bi₂Fe₄O₉: space group Pbam, 30 atoms in the primitive cell, 13.50 Å³ per atom, 6.44 g/cm³", "Neighbours: Bi has 4 O (2 at 2.12, 1 at 2.16 and 1 at 2.47 Å) [BiO₄, all to one side, with angles of 73, 87, 88 and 153°]. Fe1 has 6 O (2 at 1.96, 2 at 2.03 and 2 at 2.05 Å) [FeO₆ octahedron, angles 81 to 97°]. Fe2 has 4 O (1 at 1.81, 1 at 1.84 and 2 at 1.90 Å) [FeO₄ tetrahedron, angles 105 to 113°]. O1 has 2 Fe at 1.81 Å (180° apart). O2 has 2 Fe at 2.05 Å and 2 Bi at 2.16 and 2.47 Å. O3 has 3 Fe (1 at 1.84 and 2 at 1.96 Å). O4 has 2 Fe at 1.90 and 2.03 Å and 1 Bi at 2.12 Å. The shortest Fe–Fe distance is 2.88 Å and Bi–Fe 3.34 Å.", "DFT ends in this structure both from the starting structure and from a learned potential's guess. Those two relaxations were in r²SCAN, from whose result r²SCANh went on.", "Formation energy: −1.641 eV per atom, from rhombohedral Bi (space group R-3m), ferromagnetic bcc Fe (space group Im-3m) and O₂ molecules.", "Magnetism: antiferromagnetic, with no net moment. Spins are parallel out to 2.88 Å, and opposed in all of the Fe1–Fe1 pairs at 3.12 Å and in half of the Fe1–Fe2 pairs at 3.40 Å. The pairs that O bridges at over 140° are Fe–O–Fe at 3.62 Å (180°), all opposed. The moments within atomic spheres, whose radii are about 0.4 of each atom's shortest bond and so grow with it, are Fe1 ±3.94; Fe2 ±3.68 and ±3.66; O3 ±0.06; O4 ±0.19 and ±0.03 μB. r²SCAN searched the magnetic orders from 46 collinear starts, and its best with opposed spins was then relaxed in r²SCANh, as were parallel spins. In r²SCANh it lies 209 meV per Fe below them. In r²SCAN itself, the best order with opposed spins lies 284 meV per Fe below parallel spins.", "This order shifts atoms by up to 0.01 Å, which is averaged out in the structure above. Before that averaging, Fe1 has 6 O at 1.96 to 2.06 Å.", "r²SCAN had relaxed the crystal to 13.55 Å³ per atom.", "Band gap (r²SCANh): 3.02 eV, direct. That is in the zone of the magnetic cell, which is twice as large as the crystal's primitive cell and folds its bands. Spin–orbit coupling, which is left out, may narrow this gap. In our tests on 266 insulators with bismuth, pooled over methods from PBE and r²SCAN to hybrids and G₀W₀, it took 0.45 eV off the gap in the median, and up to 1.7. On this structure r²SCAN's gap is 1.61 eV, and its least direct gap is 1.63 eV."]}, "run_times": {"this_calculation": ["The learned potential PET-OMat, first guess at the structure, which DFT may not use (30 atoms): 10 s on 4 vCPUs (AMD EPYC).", "r²SCAN single point, 22 runs: from 9 s (30 atoms, 36 k-points, light settings) to 2.6 min (30 atoms, 36 k-points, spin-polarised, light settings) on 4 vCPUs, summing to 17 min.", "r²SCAN single point, 30 runs (spin-polarised): from 8 s (30 atoms, 36 k-points, light settings) to 2.0 min (60 atoms, 54 k-points) on 16 vCPUs, summing to 12 min.", "r²SCAN single point, 6 runs (60 atoms, spin-polarised, light settings): from 3 s to 4 s (both of those: 18 k-points) on one H100 GPU, summing to 21 s.", "r²SCAN relaxation, 2 runs (54 k-points, spin-polarised): 36 s (30 atoms, 6 steps) and 2.1 min (60 atoms, 2 steps) on 16 vCPUs (Intel Xeon).", "r²SCAN relaxation, 3 runs (spin-polarised, 6 steps): from 33 s (30 atoms, 24 k-points) to 2.4 min (60 atoms, 16 k-points) on 4 vCPUs, summing to 5.3 min.", "r²SCAN relaxation (60 atoms, 24 k-points, spin-polarised, 8 steps): 9 s on one H100 GPU.", "r²SCANh single point (60 atoms, 4 k-points, spin-polarised): 40 s on 32 vCPUs (AMD EPYC).", "r²SCANh single point (30 atoms, 8 k-points, spin-polarised): 34 s on 16 vCPUs (AMD EPYC).", "PBEsol+U single point (60 atoms, 4 k-points, spin-polarised): 7 s on 16 vCPUs (AMD EPYC).", "PBEsol+U single point (30 atoms, 8 k-points, spin-polarised): 17 s on 4 vCPUs (Intel Xeon 6975P-C).", "r²SCANh single point (60 atoms, 4 k-points, spin-polarised): 5.4 min on 32 vCPUs (AMD EPYC).", "r²SCANh single point (30 atoms, 8 k-points, spin-polarised): 2.3 min on 16 vCPUs (AMD EPYC).", "r²SCANh relaxation (60 atoms, 4 k-points, spin-polarised, 5 steps): 68 s on 32 vCPUs (AMD EPYC).", "r²SCANh relaxation (30 atoms, 8 k-points, spin-polarised, 5 steps): 3.2 min on 16 vCPUs (Intel Xeon).", "r²SCAN single point with band energies, 2 runs (60 atoms, 75 k-points, spin-polarised): 1.7 min (bands at 19 k-points) and 5.2 min (bands at 40 k-points) on 16 vCPUs.", "r²SCANh single point with band energies (60 atoms, 6 k-points, bands at 1 k-point, spin-polarised): 2.0 min on 32 vCPUs (AMD EPYC).", "Together these used 14 vCPU-hours and 30 s of an H100."]}}